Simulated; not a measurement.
{"formula": "Rb2CaVCl6", "space_group": "Fm-3m", "property": "electric field gradients and quadrupole couplings", "method": {"name": "r²SCAN+U+rVV10 (U = 1 eV on V)", "program": "dft", "known_error": "In our tests on 74 crystals, none a known magnet or with a U, 83 quadrupole couplings lay typically 10% from the measured ones, but small ones can be far off, and in four salts with nearly degenerate d orbitals Fe's Mössbauer splittings were mostly 1.6 to 3 times too large."}, "notes": ["The gradients are for atoms at rest. Vzz is the tensor's principal value of largest size. A coupling is the size of eQVzz/h, for the isotope's tabulated quadrupole moment Q (Stone, IAEA, INDC(NDS)-0833, 2021).", "The gradients are those of the magnetic state, whose order, uneven filling of the orbitals or slight distortion can give a site a gradient or an asymmetry that the structure's symmetry forbids. Where it makes a site's atoms differ, the largest is given. An NQR line leaves out the hyperfine field of that order, which would split it.", "The remaining notes are on the crystal's structure and ground state.", "In our tests on five chlorides and bromides, the gap in r²SCAN with a U was up to 1.5 eV too narrow.", "r²SCAN+U+rVV10 can choose the wrong magnetic order, or give one to a crystal that really has none."], "structure": {"cell": {"a": 10.278}, "sites": [["Rb", "8c", 0.25, 0.25, 0.25], ["Ca", "4a", 0, 0, 0], ["V", "4b", 0.5, 0.5, 0.5], ["Cl", "24e", 0.259, 0, 0]], "relaxed_in": "r²SCAN+U+rVV10 (U = 1 eV on V)", "starting_structure": "a calculated one from the Alexandria database"}, "values": {"sites": {"Rb": {"Vzz_1e21_V_per_m2": 0.0}, "Ca": {"Vzz_1e21_V_per_m2": 0.0}, "V": {"Vzz_1e21_V_per_m2": 0.006, "asymmetry": 0.0, "isotope": "51V", "quadrupole_coupling_size_MHz": 0.0078, "highest_NQR_line_MHz": 0.0017}, "Cl": {"Vzz_1e21_V_per_m2": 6.42, "asymmetry": 0.0, "Vzz_axis": "along ⟨100⟩ (along its bonds to Ca and V)", "isotope": "35Cl", "quadrupole_coupling_size_MHz": 12.7, "highest_NQR_line_MHz": 6.34}}}, "ground_state": {"method": "r²SCAN+U+rVV10", "program": "dft", "energy_above_hull_meV_per_atom": 20, "magnetic_order": "antiferromagnetic"}, "notes_on_the_results": {"notes": ["Among the atoms of Cl, Vzz lies along 3 different directions.", "By Löwdin's projections, Cl's p orbital along the axis of Vzz holds 1.79 electrons, and the two across it 1.92 each on average. These counts move charge from anions to cations, so they compare only between sites with like neighbours, and to about 0.03 electron. In our tests an imbalance of under 0.2 electron followed the gradient poorly."]}, "run_times": {"this_property": ["r²SCAN+U+rVV10 single point with electric field gradients (20 atoms, 108 k-points, spin-polarised): 25 s on 16 vCPUs (Intel Xeon).", "r²SCAN+U+rVV10 single point (20 atoms, 108 k-points, spin-polarised): 13 s on 16 vCPUs (AMD EPYC).", "Together these used 10 vCPU-minutes."]}}